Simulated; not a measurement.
{"formula": "ErMoO4F", "space_group": "P2_1/c", "property": "effective masses", "method": {"name": "r²SCAN without spin–orbit coupling or phonons, as the bare bands' conductivity masses, averaged over each edge's carriers at 300 K", "program": "Our DFT code and BoltzTraP2 26.3.1"}, "notes": ["A carrier's mass is the harmonic mean over directions.", "The distance to the next band is the least at one k-point, among the states within 0.1 eV of the edge.", "Real 4f levels, which are left out, can lie within the gap, and then take the place of a band edge.", "Coordinates of k are in the reciprocal axes of the conventional cell.", "The remaining notes are on the crystal's structure and ground state.", "Er is calculated as trivalent, with its 4f electrons held in the core, so their moment and levels are left out. Its PAW file is pslibrary's, regenerated with an added f projector that was set by agreement with VASP.", "The gap in r²SCAN is usually too narrow, but the 4f levels that are left out, above all Pr's and Tb's, can really lie inside a wide gap, and make the real one narrower still."], "caution": "Some of these results are doubtful; see the notes after them.", "structure": {"cell": {"a": 5.161, "b": 12.183, "c": 6.587, "beta": 113.22}, "sites": [["Er", "4e", 0.1388, 0.0506, 0.3006], ["Mo", "4e", 0.4221, 0.1437, 0.871], ["O", "4e", 0.1905, 0.0651, 0.9625], ["O", "4e", 0.2602, 0.6536, 0.4039], ["O", "4e", 0.3081, 0.2219, 0.2945], ["O", "4e", 0.4976, 0.069, 0.6628], ["F", "4e", 0.0427, 0.5984, 0.9623]], "relaxed_in": "r²SCAN", "starting_structure": "a calculated one from the Materials Project"}, "values": {"electron_mass_mₑ": 4.0, "electron_masses_by_direction_mₑ": {"along a": 2.5, "normal to the ab plane": 3.3, "along b": 18}, "electron_density_of_states_mass_mₑ": 6.4, "effective_density_of_conduction_states_at_300_K_per_cm3": 4.1e+20, "conduction_bottom_at": "zone-boundary point k = (0, 0.5, 0.5)", "distance_to_the_next_conduction_band_eV": 0.0, "hole_mass_mₑ": 3.3, "hole_masses_by_direction_mₑ": {"at 20° from [101]": 2.1, "along b": 2.7, "at 5° from [10−1]": 22}, "hole_density_of_states_mass_mₑ": 4.3, "effective_density_of_valence_states_at_300_K_per_cm3": 2.2e+20, "valence_top_at": "zone-boundary point k = (0.5, 0, 0)", "distance_to_the_next_valence_band_eV": 0.02}, "ground_state": {"method": "r²SCAN", "program": "our DFT code", "energy_above_hull_meV_per_atom": 0, "magnetic_order_without_4f_moments": "none"}, "notes_on_the_results": {"notes": ["Two bands meet at the conduction bottom."], "on_the_method": {"known_error": "We have no test on bands as narrow as its electrons' and holes', whose masses depend strongly on the functional, and whose real carriers often hop as small polarons."}}, "run_times": {"this_property": ["Our DFT code, r²SCAN single point with band energies, 5 runs (28 atoms, 24 k-points): from 13 s (bands at 54 k-points) to 43 s (bands at 320 k-points) on 16 vCPUs (AMD EPYC), summing to 2.8 min.", "Our DFT code, r²SCAN single point with band energies (28 atoms, 24 k-points, bands at 1 k-point): 17 s on 4 vCPUs (AMD EPYC).", "BoltzTraP2, band interpolation and Boltzmann transport (28 atoms, 16 bands, 557 irreducible k-points): 7 s on 4 vCPUs (AMD EPYC).", "Together these used 46 vCPU-minutes."]}}